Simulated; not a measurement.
{"formula": "CsLiTl2Cl8", "space_group": "R32", "property": "effective masses", "method": {"name": "r²SCAN+rVV10 without spin–orbit coupling or phonons, as the bare bands' conductivity masses, averaged over each edge's carriers at 300 K", "program": "The DFT code and BoltzTraP2 26.3.1", "known_error": "In our tests against HSE06 with spin–orbit coupling, r²SCAN's mean masses were 8% off for the electrons of 12 semiconductors and 13% off for the holes of nine, which were mostly too light."}, "notes": ["A carrier's mass is the harmonic mean over directions.", "The distance to the next band is the least at one k-point, among the states within 0.1 eV of the edge.", "Spin–orbit coupling on its heavy atoms can change the masses markedly.", "Coordinates of k are in the reciprocal axes of the conventional cell.", "The remaining notes are on the crystal's structure and ground state.", "The gap of a halide in r²SCAN+rVV10 is typically 25 to 35% too narrow, by our tests."], "values": {"electron_mass_mₑ": 0.78, "electron_masses_by_direction_mₑ": {"in the ab plane": 0.67, "along c": 1.1}, "electron_density_of_states_mass_mₑ": 0.74, "effective_density_of_conduction_states_at_300_K_per_cm3": 1.6e+19, "conduction_bottom_at": "Γ", "distance_to_the_next_conduction_band_eV": 0.27, "hole_mass_mₑ": 2.8, "hole_masses_by_direction_mₑ": {"in the ab plane": 2.2, "along c": 6.1}, "hole_density_of_states_mass_mₑ": 4.0, "effective_density_of_valence_states_at_300_K_per_cm3": 2e+20, "valence_top_at": "near k = (0, 0, 1.2)", "distance_to_the_next_valence_band_eV": 0.0}, "structure": {"cell": {"a": 6.424, "c": 28.936}, "sites": [["Cs", "3a", 0, 0, 0], ["Li", "3b", 0, 0, 0.5], ["Tl", "6c", 0, 0, 0.2476], ["Cl", "6c", 0, 0, 0.3325], ["Cl", "18f", 0.0011, 0.369, 0.2258]], "relaxed_in": "r²SCAN+rVV10", "starting_structure": "a calculated one from the Alexandria database"}, "ground_state": {"method": "r²SCAN+rVV10", "program": "dft", "energy_above_hull_meV_per_atom": 65, "magnetic_order": "none"}, "run_times": {"this_property": ["r²SCAN+rVV10 single point with band energies (12 atoms, 36 k-points, bands at 28 k-points): 24 s on 4 vCPUs (Intel Xeon).", "r²SCAN+rVV10 single point with band energies, 4 runs (12 atoms, 36 k-points): from 12 s (bands at 81 k-points) to 33 s (bands at 320 k-points) on 16 vCPUs, summing to 92 s.", "BoltzTraP2, band interpolation and Boltzmann transport (12 atoms, 11 bands, 216 irreducible k-points): 6 s on 4 vCPUs (AMD EPYC).", "Together these used 27 vCPU-minutes."]}}